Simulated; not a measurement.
{"conductor": "CuAl2 (θ phase)", "space_group": "I4/mcm (140)", "shape": "a free-standing (110) film with both faces ending in Al that, as cut, lies 1.35 Å above the next layer, of Al", "atoms_in_the_bare_cut's_repeat": "Al6Cu2", "cover_on_the_upper_face": "F", "nominal_thickness_nm_at_r²SCAN's_lattice": 0.57, "series": ["The (110) films of CuAl2 (θ phase) with both faces ending in Al that, as cut, lies 1.35 Å above the next layer, of Al, with F on the upper face", "Covers on the 0.57 nm (110) film of CuAl2 (θ phase) with both faces ending in Al that, as cut, lies 1.35 Å above the next layer, of Al"], "about": "The ballistic conductance counts the channels that are open along the current, with the atoms at rest. It's the most that this perfect periodic structure could pass, with ideal contacts, and isn't a resistivity: a real line conducts far less once it's longer than a mean free path, and roughness can scatter its surface's states most.", "method": "Plane-wave PAW DFT in VASP, in r²SCAN, PBEsol and RPBE, at 450 eV, with the datasets F, Al and Cu, about 13 Å of vacuum and no dipole correction. The structure is r²SCAN's, and in PBEsol and RPBE it's scaled evenly to that method's own bulk volume, without being relaxed again. The self-consistent run, which gives the work function, has a Gaussian smearing of 0.06 eV, and k-points that span 60 Å or more. In its fixed potential we took the bands and their slopes at 1824 k-points in r²SCAN, on a mesh that is 3 times as fine near the Fermi level. Our own script then continued each level linearly across its cell of that mesh, found the chemical potential at 300 K, and averaged the number of open channels over the electrons' energies. The bulk's values are calculated likewise, along the same direction. The nominal thickness is that of a layer that holds the conductor's atoms at the bulk's mean volume for an atom. The adsorption energy is over the bare film and half of a molecule of F2, at 0 K and with no zero-point energy, so a negative one binds. 1 fΩ m² is 10⁻¹⁵ Ω m², and one quantum is 77.5 µS.", "structure_found_by": "It's a flat cut through the crystal. It keeps r²SCAN's bulk lattice along its plane, in the shortest repeat. PBEsol relaxed all its atoms, both as cut and from a shaken start with no symmetry. The shaken one ended no lower, to within 5 meV, so r²SCAN then relaxed the other. Longer repeats and other packings weren't searched, so it needn't be the lowest form, and a real film might reconstruct or break up. One F atom in each repeat was then set on the upper face at 6 places in turn, and the whole film was shaken and relaxed in PBEsol. Those ended up to 1.16 eV apart, and r²SCAN relaxed the lowest, in any symmetry that it nearly had and that cost it no energy. Other coverages, other orders and starts beneath the face weren't tried. The cover has one atom in each repeat of the bare film, or 4.9 per nm². It's perfectly ordered, so it changes the bands but scatters nothing. Its atoms lie 4.8 Å apart, in rows that are 4.2 Å apart and run at 0° to [001] and 61° to [1-1-1]. r²SCAN's relaxation has 0.1 eV of smearing, and k-points that span 40 Å or more. With those it also tried a start with parallel moments and one with mixed signs. No moment of 0.1 μB stayed that lowers the cell by 3 meV, so the final runs start with no spin.", "tests": "Our sums gave free electrons' exact conductance within 1% in one, two and three dimensions, but they can miscount at a node or a small gap, usually upwards, unless the mesh there is very fine. Several metals' bulk conductances are within about 1% of those that a second code, our DFT code, gave by another method, and CoSi's and CuAl2's within 3%. A finer mesh moved most tested bulks' by at most about 1%. In seven films, of Cu, Ru, Mo, NiAl, MoP, CoSi and NbAs, a cutoff of 600 eV, 5 Å more vacuum, denser k-points or a finer mesh for the bands moved r²SCAN's conductance by at most 1.1%, its excess energy by 0.4% and its work function by 0.03 eV (0.7%). ", "lab_check": "The conductance hasn't been checked against measurements. The work functions missed our check, on 24 clean faces of ten elements, in films of 1.5 nm or more, against Derry, Kern and Worth's recommended values (as arXiv:1902.07811 quotes them). On average r²SCAN's were 0.28 eV (5.9%) off, PBEsol's 0.20 eV (4.2%) and RPBE's 0.41 eV (8.7%), mostly too low, where our mark was 5%. Their changes between faces were 38 to 43% off, against a mark of 35%, though about 89% had the right sign.", "results": {"r²SCAN": {"ballistic_conductance_along": {"[001]": {"in_quanta_of_2e2_over_h_per_nm_of_width": 4.26, "per_area_of_the_cross_section_per_fOhm_m2": 0.584, "the_bulk's_per_fOhm_m2": 1.11, "over_the_bulk's": 0.524, "over_the_bare_film's": 0.676, "quanta_with_the_chemical_potential_shifted_by_eV": {"-0.2": 3.34, "-0.1": 4.01, "+0.1": 4.3, "+0.2": 3.28}, "conductivity_over_the_bulk's_if_all_states_had_one_lifetime": 0.254}, "[1-1-1]": {"in_quanta_of_2e2_over_h_per_nm_of_width": 4.63, "per_area_of_the_cross_section_per_fOhm_m2": 0.635, "the_bulk's_per_fOhm_m2": 0.955, "over_the_bulk's": 0.665, "over_the_bare_film's": 0.643, "quanta_with_the_chemical_potential_shifted_by_eV": {"-0.2": 3.92, "-0.1": 4.42, "+0.1": 4.74, "+0.2": 3.76}, "conductivity_over_the_bulk's_if_all_states_had_one_lifetime": 0.402}}, "density_of_states_at_the_chemical_potential_per_eV_and_atom_of_the_conductor": 0.409, "the_bulk's_density_of_states": 0.309, "mean_of_the_two_faces'_work_functions_eV": 4.41, "adsorption_energy_eV_per_atom": -4.85}, "PBEsol": {"lengths_scaled_by": 1.0025, "ballistic_conductance_along": {"[001]": {"in_quanta_of_2e2_over_h_per_nm_of_width": 4.52, "per_area_of_the_cross_section_per_fOhm_m2": 0.618, "the_bulk's_per_fOhm_m2": 1.14, "over_the_bulk's": 0.54, "over_the_bare_film's": 0.663, "quanta_with_the_chemical_potential_shifted_by_eV": {"-0.2": 3.56, "-0.1": 4.22, "+0.1": 4.73, "+0.2": 3.5}, "conductivity_over_the_bulk's_if_all_states_had_one_lifetime": 0.265}, "[1-1-1]": {"in_quanta_of_2e2_over_h_per_nm_of_width": 4.94, "per_area_of_the_cross_section_per_fOhm_m2": 0.675, "the_bulk's_per_fOhm_m2": 0.983, "over_the_bulk's": 0.687, "over_the_bare_film's": 0.63, "quanta_with_the_chemical_potential_shifted_by_eV": {"-0.2": 4.15, "-0.1": 4.7, "+0.1": 5.28, "+0.2": 4.17}, "conductivity_over_the_bulk's_if_all_states_had_one_lifetime": 0.422}}, "density_of_states_at_the_chemical_potential_per_eV_and_atom_of_the_conductor": 0.433, "the_bulk's_density_of_states": 0.327, "mean_of_the_two_faces'_work_functions_eV": 4.39, "adsorption_energy_eV_per_atom": -4.59}, "RPBE": {"lengths_scaled_by": 1.0202, "ballistic_conductance_along": {"[001]": {"in_quanta_of_2e2_over_h_per_nm_of_width": 4.52, "per_area_of_the_cross_section_per_fOhm_m2": 0.607, "the_bulk's_per_fOhm_m2": 1.13, "over_the_bulk's": 0.538, "over_the_bare_film's": 0.692, "quanta_with_the_chemical_potential_shifted_by_eV": {"-0.2": 3.64, "-0.1": 4.3, "+0.1": 4.73, "+0.2": 3.58}, "conductivity_over_the_bulk's_if_all_states_had_one_lifetime": 0.263}, "[1-1-1]": {"in_quanta_of_2e2_over_h_per_nm_of_width": 4.88, "per_area_of_the_cross_section_per_fOhm_m2": 0.656, "the_bulk's_per_fOhm_m2": 0.971, "over_the_bulk's": 0.675, "over_the_bare_film's": 0.656, "quanta_with_the_chemical_potential_shifted_by_eV": {"-0.2": 4.14, "-0.1": 4.7, "+0.1": 5.3, "+0.2": 4.25}, "conductivity_over_the_bulk's_if_all_states_had_one_lifetime": 0.413}}, "density_of_states_at_the_chemical_potential_per_eV_and_atom_of_the_conductor": 0.434, "the_bulk's_density_of_states": 0.335, "mean_of_the_two_faces'_work_functions_eV": 4.32, "adsorption_energy_eV_per_atom": -4.34}}, "agreement_on_the_conductance_per_area": {"[001]": {"range_across_methods_as_percent_of_their_mean": 6, "it_is": "below the bulk's in every method"}, "[1-1-1]": {"range_across_methods_as_percent_of_their_mean": 6, "it_is": "below the bulk's in every method"}}, "inside_the_film": {"about": "In r²SCAN. The shares of the conductance along [001] weigh each state by its projections on the atoms' spheres, which favour d orbitals.", "layers": 5, "spacings_of_the_top_layers_in_the_bulk_and_here_A": [[1.349, 1.504], [0.77, 0.585], [0.77, 0.915]], "the_cover": {"atoms_per_nm2": 4.9, "height_over_the_conductor's_highest_atom_A": 1.1, "bonds_within_1.25_times_its_shortest_A": {"Al": [1.85, 1.85]}, "percent_of_the_conductance": 3.4}, "percent_of_the_conductance_by_layer_from_the_top": [["Al2", 18.9], ["Al", 6.2], ["Cu2", 41.0], ["Al", 8.2], ["Al2", 22.2]]}, "structure_in_r²SCAN": {"repeat_A": [[4.7938, 0.0, 0.0], [2.3969, 4.2391, 0.0]], "currents'_directions": {"[001]": [1.0, 0.0, 0.0], "[1-1-1]": [0.492, -0.87, 0.0]}, "atoms_A": [["Al", 2.433, 3.49, 7.453], ["Al", 2.4, 0.77, 7.453], ["Al", 4.814, 2.13, 8.711], ["Cu", 6.012, 4.249, 9.613], ["Cu", 3.615, 4.249, 9.639], ["Al", 2.417, 2.13, 10.211], ["Al", 4.848, 3.417, 11.715], ["Al", -0.015, 0.842, 11.715], ["F", 1.218, 0.01, 12.814]]}, "run_times": ["r²SCAN relaxation of a bulk crystal, in VASP, 4 runs (1 to 6 atoms): 12 to 274 s each on 16 vCPUs (AMD EPYC).", "r²SCAN bands of a bulk crystal, in VASP (6 atoms): 454 s on 32 vCPUs (AMD EPYC).", "PBEsol relaxation of a bulk crystal, in VASP, 4 runs (1 to 6 atoms): 6 to 126 s each on 16 vCPUs (AMD EPYC).", "PBEsol bands of a bulk crystal, in VASP (6 atoms): 163 s on 32 vCPUs (AMD EPYC).", "RPBE relaxation of a bulk crystal, in VASP, 4 runs (1 to 6 atoms): 6 to 134 s each on 16 vCPUs (AMD EPYC).", "RPBE bands of a bulk crystal, in VASP (6 atoms): 176 s on 32 vCPUs (Intel Xeon).", "PBEsol relaxation of a film, in VASP, 9 runs (8 to 9 atoms): 101 to 747 s each on 16 vCPUs (AMD EPYC, Intel Xeon).", "r²SCAN relaxation of a film, in VASP, 2 runs (8 to 9 atoms): 445 to 1,253 s each on 16 vCPUs (AMD EPYC).", "r²SCAN single point of a film, in VASP, 5 runs (8 to 9 atoms): 288 to 768 s each on 16 vCPUs (AMD EPYC, Intel Xeon).", "r²SCAN bands of a film, in VASP, 2 runs (8 to 9 atoms): 3,696 to 7,098 s each on 16 vCPUs (Intel Xeon).", "r²SCAN single point of a bulk crystal, in VASP, 2 runs (1 to 6 atoms): 20 to 382 s each on 16 vCPUs (AMD EPYC).", "PBEsol bands of a film, in VASP, 2 runs (8 to 9 atoms): 1,543 to 4,330 s each on 16 vCPUs (Intel Xeon).", "PBEsol single point of a bulk crystal, in VASP, 2 runs (1 to 6 atoms): 5 to 424 s each on 16 vCPUs (AMD EPYC).", "RPBE bands of a film, in VASP, 2 runs (8 to 9 atoms): 1,400 to 3,232 s each on 16 vCPUs (Intel Xeon).", "RPBE single point of a bulk crystal, in VASP, 2 runs (1 to 6 atoms): 37 to 441 s each on 16 vCPUs (AMD EPYC).", "r²SCAN relaxation of a molecule, in VASP, 2 runs (2 atoms): 22 to 31 s each on 16 vCPUs (AMD EPYC).", "r²SCAN single point of a molecule, in VASP (2 atoms): 42 s on 16 vCPUs (AMD EPYC).", "PBEsol single point of a film, in VASP (8 atoms): 132 s on 16 vCPUs (AMD EPYC).", "PBEsol relaxation of a molecule, in VASP, 2 runs (2 atoms): 6 to 47 s each on 16 vCPUs (AMD EPYC).", "PBEsol single point of a molecule, in VASP (2 atoms): 12 s on 16 vCPUs (AMD EPYC).", "RPBE single point of a film, in VASP (8 atoms): 136 s on 16 vCPUs (AMD EPYC).", "RPBE relaxation of a molecule, in VASP, 2 runs (2 atoms): 8 to 17 s each on 16 vCPUs (AMD EPYC).", "RPBE single point of a molecule, in VASP (2 atoms): 12 s on 16 vCPUs (AMD EPYC)."]}